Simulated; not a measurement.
{"formula": "AgSn(SO4)2", "space_group": "R-3", "property": "refractive index and optical absorption", "method": {"name": "r²SCAN by independent particles, moved to HSE06's gap, without excitons, local fields, phonons or spin–orbit coupling", "program": "dft", "known_error": "We have no test on magnets, and in our tests on 54 other crystals with direct gaps over 1.2 eV, it missed the refractive index measured below the gap by 3% on average."}, "notes": ["The onsets share the error of HSE06's gap. We have no test on such magnets, and in our tests on 44 magnetic insulators of 3d metals HSE06 missed the measured gap by 0.7 eV on average.", "The remaining notes are on the crystal's structure and ground state.", "r²SCAN can choose the wrong magnetic order, or give one to a crystal that really has none."], "caution": "Some of these results are doubtful; see the notes after them.", "values": {"refractive_index_at_long_wavelengths": 1.93, "electronic_permittivity": 3.72, "refractive_index_at_589_nm": 1.92, "refractive_index_at_589_nm_by_polarisation": {"across c": 1.92, "along c": 1.93}, "birefringence_at_long_wavelengths": 0.093, "birefringence_at_589_nm": 0.009, "abbe_number": null, "onset_of_direct_absorption_at_1_per_μm_eV": 1.36, "onset_above_band_gap_eV": 0.25, "onset_of_direct_absorption_at_10_per_μm_eV": 1.38, "direct_absorption_at_589_nm_per_μm": 0, "efficiency_of_an_ideal_solar_cell_0.5_μm_thick_by_direct_absorption_percent": 4.1}, "structure": {"cell": {"a": 4.923, "c": 21.672}, "sites": [["Ag", "3a", 0, 0, 0], ["Sn", "3b", 0, 0, 0.5], ["S", "6c", 0, 0, 0.2529], ["O", "6c", 0, 0, 0.3197], ["O", "18f", 0.0093, 0.2897, 0.7714]], "relaxed_in": "r²SCAN", "starting_structure": "a calculated one from the Alexandria database"}, "ground_state": {"method": "r²SCAN", "program": "dft", "energy_above_hull_meV_per_atom": 108, "magnetic_order": "antiferromagnetic"}, "notes_on_the_results": {"notes": ["Every transition is moved up by 0.72 eV, which makes the least direct gap 1.36 eV, as in HSE06. The band gap in HSE06 is 1.11 eV, and without phonons nothing is absorbed between the two.", "The transition across r²SCAN's least direct gap is weak: its Kane energy 2|p|²/m is 0.16 eV, as a mean over polarisations (0.00 across c and 0.48 along c). No transition at that point up to 3.0 eV higher has a mean Kane energy of 1 eV. But absorption is strong just above that gap, so the transition across the least direct gap doesn't describe the edge.", "Up to 8 eV, the mean ε₂, smoothed by 0.1 eV, has peaks of 1.9 at 4.3 eV, 4.5 at 5.8 eV, 2.5 at 6.5 eV and 1.1 at 7.3 eV.", "The mean index rises by 0.0889 from 656 to 486 nm, for an Abbe number of 10.4, which doesn't count, since the crystal absorbs at or near those wavelengths.", "Sunlight (AM1.5G) offers 44.0 mA/cm² above the band gap of 1.11 eV, of which a film 500 nm thick on a mirror, with no reflection at its front, absorbs 5.8 by direct transitions. With only the radiative loss of a perfect absorber with that gap, a film's efficiency would be 4.1%. That is as uncertain as the absorption near the edge.", "The shift exceeds the gap that it corrects, so the strength of the absorption near the edge is uncertain. Where that absorption is strong, the index is uncertain too, even at long wavelengths. In a magnet one shift for all transitions is crude, and those within an ion's own shell, which colour many such crystals, are missing.", "The remaining notes are on the crystal's structure and ground state.", "In r²SCAN, a gap as narrow as this crystal's is often half the real one, or less."]}, "run_times": {"this_property": ["HSE06 single point with band energies (24 atoms, 25 k-points, bands at 7 k-points, spin-polarised): 77 s on 16 vCPUs (AMD EPYC).", "r²SCAN single point with independent-particle optics (24 atoms, 128 k-points, 161 bands, k·p interpolation between the k-points, spin-polarised): 49 s on 16 vCPUs (AMD EPYC).", "r²SCAN single point with independent-particle optics (24 atoms, 128 k-points, 1 k-point for the optics, 31 empty bands, spin-polarised): 19 s on 16 vCPUs (AMD EPYC).", "Together these used 39 vCPU-minutes."]}}